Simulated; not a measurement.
{"formula": "SrPbSe2", "space_group": "P4/mmm", "property": "Bader charges", "method": {"name": "r²SCAN+rVV10, with Bader's analysis of the density", "program": "our DFT code", "known_error": "In our tests on over 100 crystals, our DFT code's and VASP's mean charges of an element differed by 0.01 e in the median, and by about 0.3 e at most, in perchlorates, where our DFT code's match a calculation with all the electrons."}, "notes": ["Sites are numbered by element in the order of the structure's list, and are given only where an element's atoms differ by 0.05 e or more.", "A Bader charge is not an oxidation state: in a salt it's usually smaller, and in an alloy it also counts how the atoms share the space.", "Our own script averages the atoms' charges, and gives any maximum of the density on a bond between two like atoms of a non-metal or metalloid to those atoms.", "The values leave out spin–orbit coupling.", "The remaining notes are on the crystal's structure and ground state.", "The ground state's two gaps alone don't show whether spin–orbit coupling has inverted the bands.", "Without spin–orbit coupling, the gap in r²SCAN+rVV10 of a compound of Pb, Bi or Po can be far wider than the real one, as it is in PbTe and Bi₂Te₃.", "With spin–orbit coupling a gap in r²SCAN+rVV10 is usually too narrow, unless the bands are inverted, so it needn't be nearer the real one than the gap without."], "values": {"mean_charges_e": {"Sr": 1.51, "Pb": 0.93, "Se": -1.22}, "charges_of_unlike_sites_e": {"Se1": -1.13, "Se2": -1.31}, "mean_basin_volumes_Å3": {"Sr": 19.3, "Pb": 26.2, "Se": 36.6}}, "structure": {"cell": {"a": 4.379, "c": 6.189}, "sites": [["Sr", "1a", 0, 0, 0], ["Pb", "1d", 0.5, 0.5, 0.5], ["Se", "1b", 0, 0, 0.5], ["Se", "1c", 0.5, 0.5, 0]], "relaxed_in": "r²SCAN+rVV10", "starting_structure": "a calculated one from the Alexandria database"}, "ground_state": {"method": "r²SCAN+rVV10", "program": "our DFT code", "energy_above_hull_meV_per_atom": 0, "magnetic_order": "none"}, "run_times": {"this_property": ["Our DFT code, r²SCAN+rVV10 single point with Bader charges (4 atoms, 288 k-points): 10 s on 4 vCPUs (Intel Xeon)."]}}